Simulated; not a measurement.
{"formula": "Ba3P2Se8", "space_group": "P-3m1", "property": "infrared spectrum", "method": {"name": "r²SCAN+rVV10, from the harmonic vibrations at Γ and the Born charges, with the response to a field in r²SCAN", "program": "dft", "known_error": "In our tests of r²SCAN on 200 measured infrared and Raman lines of 41 crystals, half of the frequencies were within 1.6% and nine in ten within 7%, soft ones worst, but no intensity was compared with a measurement."}, "notes": ["By symmetry, the optical modes are 5A1g + 6Eg, seen in Raman spectra alone; 5A2u + 6Eu, seen in infrared spectra alone; and A1u + A2g, seen in neither.", "Only a few kinds of bond are examined in naming a mode's motion, so it may also stretch others.", "The lines are at their harmonic, transverse frequencies, and a negative one is imaginary. Stability away from Γ wasn't calculated. Intensities are areas, averaged over directions and for a mole of the formula as it's written. A relative one has the largest as 100, and is null where symmetry forbids the line. Brackets give the direction of the field that is absorbed. Only the main shares of the kinetic energy are given."], "caution": "Some of these results are doubtful; see the notes after them.", "structure": {"cell": {"a": 6.94, "c": 9.024}, "sites": [["Ba", "1a", 0, 0, 0], ["Ba", "2d", "1/3", "2/3", 0.3751], ["P", "2d", "1/3", "2/3", 0.7847], ["Se", "2d", "1/3", "2/3", 0.0243], ["Se", "6i", 0.1648, 0.8352, 0.6893]], "relaxed_in": "r²SCAN+rVV10", "starting_structure": "a guess, made by putting other elements into another crystal's structure, and relaxing or resizing it with learned potentials"}, "values": {"infrared_active_lines": 11, "strongest_line_cm-1": null, "as_calculated_for_the_unstable_structure": {"strongest_line_cm-1": 444, "its_intensity_km_per_mol": 947, "total_intensity_km_per_mol": 2708, "highest_polar_longitudinal_frequency_cm-1": 496, "lines": [{"frequency_cm-1": -37, "symmetry": "Eu (⊥ c)", "relative_intensity": 17, "raman_active": false, "kinetic_energy": "Se 66%, Ba 34%"}, {"frequency_cm-1": 23, "symmetry": "A2g", "relative_intensity": null, "raman_active": false, "kinetic_energy": "Se 100%", "motion": "turns PSe₄ groups"}, {"frequency_cm-1": 40, "symmetry": "A1u", "relative_intensity": null, "raman_active": false, "kinetic_energy": "Se 100%", "motion": "turns PSe₄ groups"}, {"frequency_cm-1": 46, "symmetry": "Eu (⊥ c)", "relative_intensity": 0, "raman_active": false, "kinetic_energy": "Ba 81%, Se 19%"}, {"frequency_cm-1": 47, "symmetry": "Eg", "relative_intensity": null, "raman_active": true, "kinetic_energy": "Se 74%, Ba 20%", "motion": "shifts PSe₄ groups"}, {"frequency_cm-1": 57, "symmetry": "Eg", "relative_intensity": null, "raman_active": true, "kinetic_energy": "Se 91%", "motion": "turns PSe₄ groups"}, {"frequency_cm-1": 71, "symmetry": "A1g", "relative_intensity": null, "raman_active": true, "kinetic_energy": "Ba 60%, Se 35%"}, {"frequency_cm-1": 72, "symmetry": "Eg", "relative_intensity": null, "raman_active": true, "kinetic_energy": "Ba 69%, Se 28%"}, {"frequency_cm-1": 79, "symmetry": "Eu (⊥ c)", "relative_intensity": 37, "raman_active": false, "kinetic_energy": "Se 50%, Ba 46%"}, {"frequency_cm-1": 87, "symmetry": "A2u (∥ c)", "relative_intensity": 1, "raman_active": false, "kinetic_energy": "Ba 94%"}, {"frequency_cm-1": 104, "symmetry": "Eu (⊥ c)", "relative_intensity": 0, "raman_active": false, "kinetic_energy": "Se 98%", "motion": "bends PSe₄ groups"}, {"frequency_cm-1": 104, "symmetry": "A2u (∥ c)", "relative_intensity": 38, "raman_active": false, "kinetic_energy": "Ba 63%, Se 35%"}, {"frequency_cm-1": 104, "symmetry": "A1g", "relative_intensity": null, "raman_active": true, "kinetic_energy": "Se 58%, Ba 38%", "motion": "shifts PSe₄ groups"}, {"frequency_cm-1": 108, "symmetry": "Eg", "relative_intensity": null, "raman_active": true, "kinetic_energy": "Se 96%", "motion": "bends PSe₄ groups"}, {"frequency_cm-1": 146, "symmetry": "Eg", "relative_intensity": null, "raman_active": true, "kinetic_energy": "Se 92%", "motion": "bends PSe₄ groups"}, {"frequency_cm-1": 149, "symmetry": "Eu (⊥ c)", "relative_intensity": 0, "raman_active": false, "kinetic_energy": "Se 92%", "motion": "bends PSe₄ groups"}, {"frequency_cm-1": 175, "symmetry": "A2u (∥ c)", "relative_intensity": 0, "raman_active": false, "kinetic_energy": "Se 88%", "motion": "bends PSe₄ groups"}, {"frequency_cm-1": 180, "symmetry": "A1g", "relative_intensity": null, "raman_active": true, "kinetic_energy": "Se 92%", "motion": "bends PSe₄ groups"}, {"frequency_cm-1": 253, "symmetry": "A2u (∥ c)", "relative_intensity": 1, "raman_active": false, "kinetic_energy": "Se 100%", "motion": "stretches P–Se symmetrically"}, {"frequency_cm-1": 253, "symmetry": "A1g", "relative_intensity": null, "raman_active": true, "kinetic_energy": "Se 100%", "motion": "stretches P–Se symmetrically"}, {"frequency_cm-1": 431, "symmetry": "Eg", "relative_intensity": null, "raman_active": true, "kinetic_energy": "P 82%, Se 18%", "motion": "stretches P–Se antisymmetrically"}, {"frequency_cm-1": 444, "symmetry": "Eu (⊥ c)", "relative_intensity": 100, "raman_active": false, "kinetic_energy": "P 82%, Se 18%", "motion": "stretches P–Se antisymmetrically"}, {"frequency_cm-1": 475, "symmetry": "A1g", "relative_intensity": null, "raman_active": true, "kinetic_energy": "P 84%, Se 16%", "motion": "stretches P–Se antisymmetrically"}, {"frequency_cm-1": 475, "symmetry": "A2u (∥ c)", "relative_intensity": 90, "raman_active": false, "kinetic_energy": "P 83%, Se 17%", "motion": "stretches P–Se antisymmetrically"}]}}, "ground_state": {"method": "r²SCAN+rVV10", "program": "dft", "energy_above_hull_meV_per_atom": 29, "magnetic_order": "none"}, "notes_on_the_results": {"notes": ["The second strongest line, at 475 cm⁻¹, is 90% as strong as the strongest, so a small error could make them change places. No line or strength counts as a value, since the structure is unstable.", "The Born charges, as means over directions and each element's atoms, are 2.91 for Ba, 2.45 for P and −1.70 for Se. A line's dipole needn't follow from the mean Born charges, since their principal values run from −3.24 to −0.98 for Se.", "An imaginary frequency means that in r²SCAN+rVV10 the crystal would distort along that vibration. Moving the atoms along the vibration at 37i cm⁻¹ would lower the space group to Cm or C2, or further, depending on how its components are combined.", "The remaining notes are on the crystal's structure and ground state.", "Another structure of this formula, one from the Materials Project in space group P2_1/c, lies 22 meV per atom below the crystal.", "At its size, the gap in r²SCAN+rVV10 is typically 20 to 40% too narrow, by our tests, and can be under half the real one."]}, "run_times": {"this_property": ["r²SCAN+rVV10 finite-difference Γ-point phonons with their ground state, 2 runs (13 atoms): 90 s (72 k-points) and 5.9 min (288 k-points) on 16 vCPUs (Intel Xeon).", "r²SCAN DFPT permittivity and Born charges with their ground state (13 atoms, 72 k-points, 486-point k-mesh for the density and further k-points of its own for the field's response): 88 s on 16 vCPUs (Intel Xeon).", "Together these used 2.4 vCPU-hours."]}}